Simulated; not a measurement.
{"formula": "ScAg3", "space_group": "Pmmn", "property": "orbital make-up of the electronic states", "method": {"name": "r²SCAN, with Löwdin's projections of the states", "program": "our DFT code", "known_error": "In our tests on 61 crystals, our DFT code and VASP agreed within 0.05 eV on a centre and 1 point on a share nine times in ten, but another choice of orbitals often changes a share by 10 to 60% of itself, and typically moves a centre by 0.1 eV, or by 0.3 for an early metal's d and 0.7 for a metal's p."}, "notes": ["Our DFT code projects the states on free atoms' orbitals, made orthogonal by Löwdin's method, and our own script averages over energy, so counts and shares are approximate.", "A shell's centre is the mean energy of the middle 80% of its filled states, over all its element's atoms, and its marks are the means around their 10% and 90% points. Its count includes its share of the bonds, so a formally empty shell has one too.", "Energies are from the Fermi level, and states are counted down to −12 eV, or −17 for Sc 3d. A shell may have gaps between its marks, so its centre is a mean and needn't be a level. Weight in a distant band can pull a mark far out, and the centre too.", "Densities of states are of both spins, and are converged to about 5%, except beside narrow peaks and in dips. Those at the Fermi level are averaged over about 0.1 eV, so beside a steep edge they take in its tail.", "The rest of the states lies in shells that aren't named, such as most elements' outer s, or in no orbital, as between the atoms. Most metals' empty p shells aren't projected on, so their neighbours' counts and shares take in part of that weight.", "The d shell of Sc is wide enough to take in part of the neighbours' states, so its weight in the filled states and at the Fermi level can be too high."], "caution": "The crystal's structure or ground state is in some doubt; see the notes after the results.", "structure": {"origin_choice": 2, "cell": {"a": 4.853, "b": 5.895, "c": 5.057}, "sites": [["Sc", "2a", 0.25, 0.25, 0.1532], ["Ag", "2b", 0.25, 0.75, 0.1677], ["Ag", "4e", 0.25, 0.5028, 0.6611]], "relaxed_in": "r²SCAN", "starting_structure": "a calculated one from the Open Quantum Materials Database"}, "values": {"filled_shells": {"Sc 3d": {"electrons_per_atom": 1.9, "centre_eV": -2.03, "lower_mark_eV": -5.8, "upper_mark_eV": -0.2}, "Ag 4d": {"electrons_per_atom": 9.8, "centre_eV": -5.14, "lower_mark_eV": -6.2, "upper_mark_eV": -4.0}}, "states_at_the_fermi_level_per_eV_per_atom": 0.45, "mean_states_per_eV_per_atom_in_ranges_from_the_fermi_level": {"−1.5 to 0 eV": 0.41, "−0.3 to 0 eV": 0.47, "0 to 0.3 eV": 0.43, "0 to 1.5 eV": 0.56}, "shares_at_the_fermi_level_percent": {"Sc 3d": 54, "Ag 4d": 7, "the rest": 39}, "states_at_the_fermi_level_per_eV_per_atom_of_its_element": {"Sc 3d": 0.97, "Ag 4d": 0.041}}, "ground_state": {"method": "r²SCAN", "program": "our DFT code", "energy_above_hull_meV_per_atom": 18, "magnetic_order": "none"}, "notes_on_the_results": {"notes": ["Within 1.5 eV of the Fermi level the density of states, per eV and atom and averaged over about 0.1 eV, is highest (1.09) at the upper end of that range. Within 1.5 eV of the Fermi level it is lowest (0.31) at the lower end of that range.", "The remaining notes are on the crystal's structure and ground state.", "Learned potentials relaxed some other structures of this formula and put them higher, and DFT didn't calculate them, so one may still be lower."]}, "run_times": {"this_property": ["Our DFT code, r²SCAN single point with density of states (8 atoms, 336 k-points, 2,002-point k-mesh for the density of states): 22 s on 16 vCPUs (AMD EPYC)."]}}